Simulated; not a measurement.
{"formula": "ZrNbCu2Si4", "space_group": "P4mm", "property": "plasma frequency and Fermi velocity", "method": {"name": "r²SCAN", "program": "The DFT code and BoltzTraP2 26.3.1", "known_error": "In our tests on 28 metals, its plasma frequencies missed the measured ones by 13% in the median and were mostly too high, most of all in the magnets Fe and FeSn, at 1.7 and 2.6 times the measured."}, "notes": ["BoltzTraP2 interpolated the bands from 400 irreducible k-points. The sums over the Fermi surface are at 300 K, without spin–orbit coupling. The plasma frequency is Drude's, unscreened. All electrons are taken to have one mean free path λ, which isn't calculated. Correlations that make electrons heavier are left out."], "values": {"plasma_frequency_eV": 3.02, "rms_fermi_velocity_1e5_m_per_s": 5.34, "resistivity_times_mean_free_path_1e-16_ohm_m2": 30.1, "lowest_plasma_frequency_eV": 1.59, "highest_plasma_frequency_eV": 3.52, "resistivity_times_mean_free_path_along_best_axis_1e-16_ohm_m2": 22.4, "resistivity_times_mean_free_path_along_worst_axis_1e-16_ohm_m2": 98.2}, "structure": {"cell": {"a": 3.624, "c": 8.951}, "sites": [["Zr", "1a", 0, 0, 0], ["Nb", "1b", 0.5, 0.5, 0.4623], ["Cu", "2c", 0.5, 0, 0.7258], ["Si", "1a", 0, 0, 0.5509], ["Si", "1b", 0.5, 0.5, 0.8991], ["Si", "2c", 0.5, 0, 0.2392]], "relaxed_in": "r²SCAN", "starting_structure": "a calculated one from the Open Quantum Materials Database"}, "ground_state": {"method": "r²SCAN", "program": "dft", "energy_above_hull_meV_per_atom": 19, "magnetic_order": "none"}, "notes_on_the_results": {"notes": ["The plasma frequency is 3.52 eV in the ab plane and 1.59 along c, with a root mean square of 3.02. On their own k-mesh, these sums have 0.18 states per eV and atom at the Fermi level.", "The resistivity times λ is 22.4 × 10⁻¹⁶ Ω m² in the ab plane and 98.2 along c, with a harmonic mean of 30.1."]}, "run_times": {"this_property": ["r²SCAN single point with band energies, 2 runs (8 atoms, 384 k-points): 16 s (bands at 72 k-points) and 18 s (bands at 165 k-points) on 4 vCPUs (AMD EPYC).", "r²SCAN single point with band energies, 3 runs (8 atoms, 384 k-points): from 13 s to 14 s (both of those: bands at 320 k-points) on 16 vCPUs (AMD EPYC), summing to 40 s.", "BoltzTraP2, band interpolation and Boltzmann transport, 3 runs (8 atoms, 4 bands): from 3 s (72 irreducible k-points) to 6 s (400 irreducible k-points) on 4 vCPUs (AMD EPYC), summing to 14 s.", "Together these used 14 vCPU-minutes."]}}